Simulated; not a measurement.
{"formula": "La5Au", "space_group": "Cm", "property": "magnetic ground state among collinear orders", "method": {"name": "r²SCAN", "program": "dft", "known_error": "On metals with no moment on V to Ni or in an f shell in our tests, it told rightly whether a magnet has a net moment or is an antiferromagnet in 4 of 7, gave moments to 7 of 18 that have no magnetic order, and made weak magnets' moments several times too large. Its competing phases and elements may have used any of our builds. Put on one zero, their energies agreed within 0.13 meV per atom in nine of ten, but about one magnetic run in fifty ended in another state."}, "notes": ["The moments are spins alone, and a site's is that within a sphere whose radius is about 0.4 of its atom's shortest bond.", "A label such as La1 counts that element's sites, in the structure's order.", "The values with spin–orbit coupling rest on a further run, with no atom moved and the spins started along c. All the others leave it out."], "caution": "Some of these results are doubtful; see the notes after them.", "structure": {"cell": {"a": 12.888, "b": 3.834, "c": 8.996, "beta": 110.59}, "sites": [["La", "2a", 0, 0, 0], ["La", "2a", 0.0235, 0, 0.4158], ["La", "2a", 0.2918, 0, 0.1494], ["La", "2a", 0.3436, 0, 0.6104], ["La", "2a", 0.6589, 0, 0.7766], ["Au", "2a", 0.6927, 0, 0.3394]], "relaxed_in": "r²SCAN", "starting_structure": "a calculated one from the Alexandria database"}, "values": {"magnetic_order": "ferromagnetic", "kind_of_order_is_decided_in_this_method": true, "net_moment_μB_per_formula_unit": 0.16, "magnetisation_T": 0.009, "site_moments_μB": {"La1": 0.14, "La2": 0.05, "La3": -0.04, "La4": -0.06}, "spin_polarisation_at_fermi_level_percent": -5, "with_spin_orbit": {"net_spin_moment_μB_per_formula_unit": 0.22}, "without_it_on_the_same_k_points": {"net_spin_moment_μB_per_formula_unit": 0.22}}, "ground_state": {"method": "r²SCAN", "program": "dft", "energy_above_hull_meV_per_atom": 42}, "notes_on_the_results": {"notes": ["The polarisation is averaged over about 0.1 eV, and is negative since it favours the minority spin.", "Another structure of this formula, one from Alexandria in space group P4/mmm, lies 28 meV per atom below the crystal.", "DFT often gives a metal weak moments that the real one lacks, so this one's may not be real.", "This is the lowest state found from 21 collinear starts. With the two compared states relaxed and with the full k-points, the best other state, which has no moments, lies 42 meV per magnetic atom higher. The atoms that count as magnetic here are 1/5 of the La.", "Its states at the Fermi level have no value with spin–orbit coupling, since the ground state and the further runs with it and without it don't all have the same net moment, which may or may not be the coupling's doing."]}}